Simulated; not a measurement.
{"formula": "CaH2", "space_group": "Pnma", "property": "point defect", "of": {"defect": "H vacancy", "site": ["H", "4c", 0.3557, 0.25, 0.4278]}, "method": {"name": "DD-RSH-CAM supercell at one k-point, with the atoms held where r²SCAN left them after a search in PBEsol, and corrected for its size", "program": "VASP 6.6.1, with our DFT code for the band gap and the permittivities, and pydefect 0.10.1 for the correction", "known_error": "Seven anion vacancies' levels were 0.2 eV from measured ones on average."}, "notes": ["The remaining notes are on the crystal's structure and ground state.", "The gap in r²SCAN is typically 20 to 30% too narrow, by our tests."], "caution": "Some of these results are doubtful; see the notes after them.", "structure": {"cell": {"a": 5.888, "b": 3.555, "c": 6.759}, "sites": [["Ca", "4c", 0.2392, 0.25, 0.1111], ["H", "4c", 0.3557, 0.25, 0.4278], ["H", "4c", 0.4737, 0.25, 0.8238]], "relaxed_in": "r²SCAN", "starting_structure": "a measured one from the Crystallography Open Database"}, "values": {"host_band_gap_eV": 5.02, "stable_charges": [1, 0, -1], "further_charges_may_be_stable": true, "transition_levels": [{"charges": "+1/0", "above_valence_band_eV": 3.41, "below_conduction_band_eV": 1.61}, {"charges": "0/-1", "above_valence_band_eV": 4.61, "below_conduction_band_eV": 0.41}]}, "ground_state": {"method": "r²SCAN", "program": "our DFT code", "energy_above_hull_meV_per_atom": 0, "magnetic_order": "none"}, "notes_on_the_results": {"notes": ["Charges from +1 to −1 were calculated, in a supercell of 72 atoms whose images lie 9.6 Å apart. There, at one mean-value k-point, away from Γ, VASP relaxed seven defect structures with PBEsol, and then, with r²SCAN, the best at each charge that the defect held. A relaxation stops, often at its first step in the second functional, once it is predicted to gain under 4 meV more in the first or 8 meV in the second, and that gain is counted. One that runs out of steps may have up to 50 meV left. The size correction (after Kumagai and Oba) uses a static permittivity of 10.5 to 11.1 by axis. Of two sites it is on the one that is lowest at a charge of +1, by 0.02 eV in PBEsol. Its other charges were started only there, and on another site its levels may differ.", "VASP then ran DD-RSH-CAM on three of the defect's structures and on the perfect cell, with the atoms held. Those are the states that were stable in r²SCAN or might become so, and the hybrid hasn't tested any other charge. The valence-band top is the perfect cell's highest level, moved by r²SCAN's step from its k-point to the true top, and the gap of 5.0 eV is DD-RSH-CAM's by our DFT code. DD-RSH-CAM's share of exact exchange falls from 100% at short range to 24% at long range, which is the inverse of the crystal's electronic permittivity, and is half way between at 0.4 Å.", "As the Fermi level rises through the gap, the defect's charge seems to go from +1 to 0, then −1. (+1/0) lies 3.41 eV above the valence-band top and 1.61 eV below the conduction-band bottom. (0/−1) lies 4.61 eV above the valence-band top and 0.41 eV below the conduction-band bottom.", "Counting from the valence-band top, the study from r²SCAN's energies, in HSE06's gap of 4.1 eV, has (+1/0) at 2.74 eV; (0/−1) at 3.97 eV. That puts (+1/0) 1.32 eV and (0/−1) 0.08 eV below HSE06's conduction-band bottom.", "At a charge of +1, its 4 nearest Ca (at first 2.24 to 2.27 Å away) move about 0.15 Å outwards, and its 6 nearest H (at first 2.65 to 2.72 Å away) move about 0.15 Å inwards. At a charge of 0, with one unpaired electron and 84% of the atoms' spin on four Ca, its 4 nearest Ca (at first 2.24 to 2.27 Å away) move by under 0.05 Å on average, and its 6 nearest H (at first 2.65 to 2.72 Å away) move by under 0.05 Å on average. At a charge of −1, its 4 nearest Ca (at first 2.24 to 2.27 Å away) move about 0.05 Å inwards, and its 6 nearest H (at first 2.65 to 2.72 Å away) move about 0.05 Å outwards.", "The study in r²SCAN has these doubts, which the hybrid hasn't tested. A separate search, for the crystal's doping limits, found this defect lower, with a formation energy at the valence-band top of 4.02 eV at a charge of −1, though perhaps on another site. So a stable charge or a level may be missing or wrong here.", "The remaining notes are on the crystal's structure and ground state.", "Only estimates put some other structures of this formula higher, so one may still be lower. They rest partly on a stored DFT result in VASP's r²SCAN, shifted by a fit to the scale of our DFT code's r²SCAN, and partly on a structure that a learned potential relaxed, and DFT didn't."]}, "run_times": {"this_property": ["Our DFT code, r²SCAN DFPT permittivity and Born charges with their ground state (12 atoms, 60 k-points, further k-points of its own for the field's response): 8 s on 16 vCPUs (AMD EPYC).", "Our DFT code, RPA@r²SCAN dielectric matrix at one q-point with its ground state (12 atoms, 4 k-points, 1,270 empty bands, 150 eV screening cutoff): 17 s on 16 vCPUs (AMD EPYC).", "Our DFT code, DD-RSH-CAM single point (12 atoms, 54 k-points): 16 s on 16 vCPUs (AMD EPYC).", "Our DFT code, DD-RSH-CAM's screened stand-in single point with band energies (12 atoms, 54 k-points, bands at 5 k-points): 43 s on 16 vCPUs (AMD EPYC).", "Our DFT code, r²SCAN single point (12 atoms, 60 k-points): 5 s on 4 vCPUs (AMD EPYC).", "Our DFT code, HSE06 single point with band energies (12 atoms, 54 k-points, bands at 5 k-points): 27 s on 16 vCPUs (AMD EPYC).", "Our DFT code, r²SCAN single point with band energies (12 atoms, 160 k-points, bands at 4 k-points): 8 s on 4 vCPUs (AMD EPYC).", "Our DFT code, r²SCAN DFPT Γ-point phonons, permittivity and Born charges with their ground state (12 atoms, 60 k-points, further k-points of its own for the field's response): 12 s on 16 vCPUs (AMD EPYC).", "pydefect, finite-size charge corrections, 8 runs: 2 to 3 s each on 4 vCPUs (AMD EPYC), summing to 19 s.", "Its runs, timed or not, include those on the perfect crystal, and the semilocal search for the defect's structures."]}}